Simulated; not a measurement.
{"formula": "Eu3US6", "space_group": "R-3", "property": "Mössbauer parameters", "of": {"nucleus": "151Eu"}, "method": {"name": "r²SCAN+rVV10", "program": "dft", "known_error": "In our tests its isomer shifts missed 26 measured ones by 1.3 mm/s on average, of a range of 14."}, "notes": ["The parameters are for atoms at rest. Velocities are for the γ ray of 21.54 keV. The coupling is eQVzz, for the ground level's tabulated quadrupole moment Q of +903 mb (Stone, IAEA, INDC(NDS)-0833, 2021).", "The isomer shift is against EuF₃, from the density at the nucleus by a straight line that is fitted to the measured shifts of 26 sites. It spreads the shifts of Eu(II) about half as widely again as they are measured. For Eu(III) it has held only in oxides and a fluoride. Beside Cl and Br, r²SCAN left that ion partly divalent, and its shift 4 mm/s too low. We haven't compared this nucleus's calculated couplings with measured ones.", "Spin–orbit coupling is left out, which can move the gradients at and beside Eu and U. In our tests it moved some heavy elements' by next to nothing, and Bi's in Bi₂Se₃ by over half.", "The gradients are those of the magnetic state, whose order, uneven filling of the orbitals or slight distortion can give a site a gradient or an asymmetry that the structure's symmetry forbids.", "In a metal, Eu that is really trivalent or of intermediate valence can come out too nearly divalent, with a shift that is several mm/s too low.", "The remaining notes are on the crystal's structure and ground state.", "r²SCAN can make the volume of a compound of divalent Eu 5% too small.", "A partly filled 5f shell has several states in r²SCAN, and a calculation can end in one that is up to 0.1 eV per atom above the lowest, with another gap and another ranking of the magnetic orders.", "The ground state's moments on uranium are the spins alone, without the orbital moments that spin–orbit coupling brings. The real moments on uranium, and their order, may be quite different, or they may vanish.", "r²SCAN+rVV10 can give a metal moments that are too large, or that the real one lacks, and can choose the wrong order."], "values": {"sites": {"Eu": {"isomer_shift_mm_per_s": -7.4, "quadrupole_coupling_mm_per_s": -8.91, "Vzz_1e21_V_per_m2": -7.09, "asymmetry": 0.06, "Vzz_axis": "at 21° to its shortest bond (to S)"}}}, "structure": {"cell": {"a": 11.731, "c": 13.833}, "sites": [["Eu", "18f", 0.0499, 0.2713, 0.201], ["U", "3a", 0, 0, 0], ["U", "3b", 0, 0, 0.5], ["S", "18f", 0.0222, 0.2005, 0.3993], ["S", "18f", 0.0323, 0.1911, 0.8861]], "relaxed_in": "r²SCAN+rVV10", "starting_structure": "a guess, made by putting other elements into another crystal's structure, and relaxing or resizing it with learned potentials"}, "ground_state": {"method": "r²SCAN+rVV10", "program": "dft", "energy_above_hull_meV_per_atom": 38, "magnetic_order": "ferromagnetic"}, "notes_on_the_results": {"notes": ["No hyperfine field is given, since in our tests at Eu and Gd its contact part was 3 to 8 times the whole measured field.", "The remaining notes are on the crystal's structure and ground state.", "r²SCAN puts europium's filled 4f states too high, which often closes a gap, and then makes its magnetic order unreliable. In that functional the crystal's electrons nearly fill whole bands, so the real one may well be a semiconductor. r²SCAN puts the filled 5f levels of uranium too high and the empty ones too low, which can close a gap, and then makes its magnetic order unreliable."]}, "run_times": {"this_property": ["r²SCAN+rVV10 single point with electric field gradients, 2 runs (20 atoms, spin-polarised): 2.3 min (196 k-points) and 10 min (432 k-points) on 16 vCPUs."]}}